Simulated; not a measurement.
{"property": "XPS core-level shifts at a defect", "host": "In₀.₅Ga₀.₅As, with In and Ga in alternate (001) planes (the real alloy is mostly random)", "formula": "InGaAs2", "space_group": "P-4m2", "defect": "Si on a site of Ga next to an interstitial H", "symbol": "Si_Ga–H_i(0)", "charge": 0, "series": ["Core-level shifts of Si in In₀.₅Ga₀.₅As, with In and Ga in alternate (001) planes (the real alloy is mostly random)", "Core-level shifts of the host's atoms around a guest on a site of Ga next to an interstitial H in In₀.₅Ga₀.₅As, with In and Ga in alternate (001) planes (the real alloy is mostly random)"], "method": "Every value is calculated by DFT, and not measured, in the plane-wave PAW program VASP 6.6.1. The cell has 216 sites, on a lattice from r²SCAN in our DFT code, with one mean-value k-point, a cutoff of 410 eV, a finer grid for the density than usual and the PAW files As_GW, Ga_GW, H, In and Si_GW. The start is the lowest state of this charge in an earlier search of many sites, shapes and spins, in r²SCAN and HSE06. Its relaxation is in the meta-GGA r²SCAN, as a closed shell. That state's bonds, charges and core levels are used to choose at most three atoms, within 5.5 Å of the defect. On that structure, r²SCAN, the screened hybrid HSE06 and the GGA PBEsol give each one's binding energy as the difference of two total energies (ΔSCF), without and with a whole core hole. Its electron leaves the cell, the valence electrons relax, and the atoms and the other core electrons are held. The hole has no spin, and there is no spin–orbit coupling. Such an energy holds a constant of the PAW file, so only its shift is given, from a reference in the same supercell. Our own code aligns each cell with the perfect one by its far atoms' core levels, and takes out the potential of a charged defect's images, as Kumagai and Oba's point charges (Phys. Rev. B 89, 195205) in the crystal's calculated static permittivity. Bader charges are from critic2, with the smooth valence density summed in the whole density's basins, so they can differ from all-electron ones. The warm-ups start from neutral atoms' density, which in a charged cell draws a harmless warning from VASP's mixer (BRMIX).", "definitions": "A positive shift is to a higher binding energy. It's that between two peaks of one sample, with one Fermi level, in the limit of few defects. A defect that moves the Fermi level also moves all the peaks together, which isn't counted. A charged defect's own potential is counted, with no screening by free carriers or by a nearby defect of the other sign. The initial-state part is from the Kohn–Sham core level in the ground state, and the screening part is the rest, which is negative where the electrons screen the hole better than at the reference. The final state is the one that an SCF with a closed shell reached, and there are no satellites, widths or intensities. Few atoms lie beside a dilute defect, so a shift doesn't show that its peak could be seen. A small v is a vacancy.", "lab_check": "This method missed its lab check, whose mark was a mean miss of 25%. On 36 shifts of a host's atom with one or two known bonds changed, r²SCAN's mean miss was 0.63 eV, or 56% of the measured shifts' mean size (59% in HSE06 and 52% in PBEsol). Of the 34 that were measured at 0.3 eV or more, it gave 33 the right sign and 1 almost no shift, but it gave the smaller shift of Si–H in silicon the wrong sign. All are lines of O, C, Si, Ge or As, so no metal's line was checked, and none was measured at a lone defect in a bulk crystal. They are of the same bond at a surface, at an interface or in a film, where its strain, screening and charge differ. Our shift was too large in 13 of the 14 where our defect was charged (mostly O–H), and too small in 15 of the 22 where it was neutral. On 6 shifts between two forms of a guest, mostly in heavily doped or implanted samples, r²SCAN's mean miss was 2.55 eV (89%), with every sign right. Most of that miss is from two shifts in SiO₂ between forms of opposite charge, which it made about 2.5 times too large.", "known_error": "In our tests in r²SCAN, a cell about twice as large moved 35 shifts at 16 charged defects by a mean 0.02 eV (1.5% of their mean size) and at most 0.08, and 12 shifts at 6 neutral ones by a mean 0.04 eV (6%) and at most 0.15, at a deep defect in silicon. A cutoff of 600 eV with harder PAW files for the light elements moved 20 shifts by a mean 0.01 eV (0.7%). Like atoms' core levels in the perfect cells differ by up to 0.04 eV, and mostly by under 0.01, so a shift of under 0.1 eV means little. Searching 61 defects again, with three times the random moves, found a lower state at 7 of their 183 stable charges (4%).", "notes": ["H has no core level.", "With one k-point, atoms that should be alike beside a deep defect in silicon can differ in their places and shifts, and the most shifted of them is the one given. This host's narrow gap probably gives it the same error.", "In our tests on a few gas molecules, the frozen core of this PAW file for Si made Si 2p shifts about 10% larger than all-electron ΔSCF's in PySCF with bonds to F or Cl, and about 20% with bonds to O.", "This PAW file for As freezes the shallow 3d shell that holds the hole, which can put its shifts off, above all beside O or F. "], "lines": [{"line": "Si 2p", "atom": "Si2", "which": "the defect's own Si", "neighbours_in_r²SCAN": "1 H at 1.52 Å and 4 As at 2.38 to 2.95 Å", "Bader_charge_in_r²SCAN_e": 1.52, "against": "the line of Si_Ga(+1) in the same crystal", "shift_eV": {"r²SCAN": -0.68, "HSE06": -0.68, "PBEsol": -0.66}, "agreement_between_methods": "The three methods agree on the sign. They span 0.02 eV, or 3% of their mean size.", "parts_in_r²SCAN_eV": {"initial_state": -0.76, "screening": 0.08}, "alignment_and_images_included_in_r²SCAN_eV": -0.15, "reference_sites_in_r²SCAN": [{"neighbours": "4 As at 2.40 Å", "Bader_charge_e": 1.15}]}, {"line": "As 3d", "atom": "As3", "which": "the As whose bonds the defect changes most, or one of several such, which is on or near a site of its own, 2.4 Å from the nearest part of the defect", "neighbours_in_r²SCAN": "1 Si at 2.38 Å, 1 Ga at 2.49 Å and 2 In at 2.65 Å", "Bader_charge_in_r²SCAN_e": -0.79, "against": "the line of As in the perfect crystal", "shift_eV": {"r²SCAN": 0.21, "HSE06": 0.21, "PBEsol": 0.18}, "agreement_between_methods": "The three methods agree on the sign. They span 0.03 eV, or 15% of their mean size.", "parts_in_r²SCAN_eV": {"initial_state": 0.19, "screening": 0.02}, "alignment_and_images_included_in_r²SCAN_eV": 0.0, "reference_sites_in_r²SCAN": [{"neighbours": "2 Ga at 2.48 Å and 2 In at 2.63 Å", "Bader_charge_e": -0.69}]}, {"line": "As 3d", "atom": "As9", "which": "of the As at and around the defect, the one with the largest initial-state shift, which is on or near a site of its own, 2.9 Å from the nearest part of the defect", "neighbours_in_r²SCAN": "1 Ga at 2.47 Å, 2 In at 2.62 Å and 1 Si at 2.95 Å", "Bader_charge_in_r²SCAN_e": -0.65, "against": "the line of As in the perfect crystal", "shift_eV": {"r²SCAN": -0.33, "HSE06": -0.35, "PBEsol": -0.3}, "agreement_between_methods": "The three methods agree on the sign. They span 0.05 eV, or 15% of their mean size.", "parts_in_r²SCAN_eV": {"initial_state": -0.25, "screening": -0.08}, "alignment_and_images_included_in_r²SCAN_eV": 0.0, "reference_sites_in_r²SCAN": [{"neighbours": "2 Ga at 2.48 Å and 2 In at 2.63 Å", "Bader_charge_e": -0.69}]}], "structure_in_r²SCAN": {"shape": "One H lies between the sites, with 1 Si at 1.52 Å, 2 In at 2.67 Å, 1 Ga at 2.75 Å and 5 As at 2.78 to 3.13 Å. One Si lies 0.74 Å from a 4-fold site of Ga, with 1 H at 1.52 Å and 4 As at 2.38 to 2.95 Å. Those two atoms are 1.52 Å apart.", "largest_force_eV_per_Å": 0.03, "triplet_above_the_closed_shell_at_this_structure_and_k_point_eV": 1.18, "nearest_and_most_shifted_atoms": {"columns": "atom, x, y and z (Å from the defect's middle), Bader charge (e), and initial-state shift (eV; As 3d, Ga 2p, In 3d and Si 2p) from its own site in the perfect crystal, or for one of the defect's own atoms from its reference. The initial-state shifts of Ga and In are rough here, with the d shell frozen, which has moved them by up to 0.6 eV, or more than their size", "rows": ["H1 0.000 -0.599 -0.465 -0.69 –", "Si2 0.000 0.600 0.465 +1.52 -0.76", "As3 -0.001 -0.921 2.298 -0.79 +0.19", "As4 2.129 1.224 -0.472 -0.77 +0.16", "As5 -2.129 1.224 -0.471 -0.77 +0.16", "In6 2.106 -0.866 -2.085 +0.73 -0.01", "In7 -2.107 -0.866 -2.085 +0.72 -0.01", "Ga8 -0.001 -2.982 0.906 +0.69 -0.02", "As9 -0.001 3.068 2.077 -0.65 -0.25", "As10 2.077 -2.935 -0.456 -0.69 +0.01", "As11 -2.079 -2.935 -0.456 -0.69 +0.01", "As12 -0.001 -0.866 -3.666 -0.69 -0.01", "Ga13 4.178 1.233 0.950 +0.68 +0.04", "Ga14 -4.180 1.233 0.949 +0.68 +0.05", "In15 2.060 3.338 -2.060 +0.71 +0.07", "In16 -2.061 3.338 -2.060 +0.71 +0.07", "In17 2.111 -0.825 3.888 +0.71 +0.07", "In18 -2.113 -0.825 3.888 +0.71 +0.07", "Ga19 -0.001 5.271 0.958 +0.66 -0.09"]}, "references": {"Si_Ga(+1)": "One Si lies on a 4-fold site of Ga, with 4 As at 2.40 Å."}, "primitive_cell_Å": ["4.1530 0.0000 0.0000", "0.0000 4.1530 0.0000", "0.0000 0.0000 5.9224"], "supercell_matrix": [[3, -3, 0], [3, 3, 0], [0, 0, 3]], "nearest_image_Å": 17.6}, "run_times": ["r²SCAN relaxation in VASP, with core levels and a triplet's single point, 2 runs (216 to 217 atoms): 1,541 to 2,156 s each on 16 vCPUs (AMD EPYC).", "r²SCAN relaxation of the perfect cell in VASP, with core levels (216 atoms): 1,506 s on 16 vCPUs (AMD EPYC).", "r²SCAN single point in VASP, and its Bader charges in critic2, 3 runs (216 to 217 atoms): 669 to 1,067 s each on 16 vCPUs (AMD EPYC, Intel Xeon).", "r²SCAN single points without a core hole and with each, in VASP, from a semilocal warm-up, 3 runs (216 to 217 atoms): 1,099 to 1,675 s each on 16 vCPUs (AMD EPYC).", "HSE06 single point without a core hole, in VASP, from a semilocal warm-up, 3 runs (216 to 217 atoms): 2,201 to 3,449 s each on 16 vCPUs (AMD EPYC).", "HSE06 single point with a core hole, in VASP, from a semilocal warm-up, 5 runs (216 to 217 atoms): 2,597 to 3,336 s each on 16 vCPUs (AMD EPYC).", "PBEsol single points without a core hole and with each, in VASP, from a semilocal warm-up, 3 runs (216 to 217 atoms): 1,023 to 1,661 s each on 16 vCPUs (AMD EPYC).", "PBEsol single point without a core hole, in VASP, from a semilocal warm-up (216 atoms): 262 s on 16 vCPUs (AMD EPYC)."]}